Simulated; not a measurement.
{"formula": "NdGaO3", "space_group": "Pnma", "property": "the electronic and static permittivities, Born charges and optical vibrations at Γ", "method": {"name": "the dielectric response, starting from the crystal as relaxed in r²SCANh", "program": "our DFT code", "run_in": "r²SCANh", "by_quantity": ["birefringence: r²SCANh, of the electrons alone, at long wavelengths; in size", "refractive index: r²SCANh, of the electrons alone, at long wavelengths"], "in_general": "Perturbation theory gives the electronic permittivity and, except in most magnets, the Born charges. Where it can't take the ground state's functional, another stands in. Harmonic vibrations give the ions' part. Against measurements, r²SCAN's electronic permittivity was typically 5% off (HSE06's 2%), at worst 31% high or 66% low, and the top frequency 3%. Across 120 crystals, r²SCAN's static permittivity was typically 4% off below 20, and 21% above. Our DFT code gives the electrons' response and force constants. A repeat uses VASP. Our own scripts take slopes where runs give only forces or Berry phases, impose symmetry and sum rules, find the modes, and apply Gonze and Lee's formulas.", "caveats": ["Our DFT code calculated the response to a field and the vibrations at Γ by perturbation theory in r²SCANh, for the relaxed crystal. The force constants come from a coarser k-mesh than usual, and are corrected by the change that r²SCAN shows between the two. The field's k-mesh was a little too coarse. So the response is corrected by two thirds of the change that r²SCAN shows from that mesh to a converged one, since HSE06's electronic permittivity changed by about that share in our tests.", "Our PAW files hold the 4f electrons of Nd in the core, as those of a trivalent ion, so its 4f moments and levels are left out unless a method treats that shell by name."]}, "structure": {"cell": {"a": 5.5, "b": 7.699, "c": 5.421}, "sites": [["Nd", "4c", 0.0438, 0.25, 0.4895], ["Ga", "4a", 0, 0, 0], ["O", "4c", 0.4827, 0.25, 0.5792], ["O", "8d", 0.2121, 0.5425, 0.7129]], "relaxed_in": "r²SCANh", "starting_structure": "a measured one from the Crystallography Open Database"}, "values": {"electronic_permittivity": 4.27, "static_permittivity": 19.7, "refractive_index": 2.065, "birefringence": 0.035, "lowest_optical_vibration_at_Γ_in_cm⁻¹": 96, "highest_vibration_at_Γ_without_the_longitudinal_shift_in_cm⁻¹": 712, "highest_vibration_at_Γ_with_the_longitudinal_shift_in_cm⁻¹": 712}, "notes_on_the_results": {"notes": ["Our DFT code calculated the response to a field and the vibrations at Γ by perturbation theory in r²SCANh, for the relaxed crystal. The force constants come from a coarser k-mesh than usual, and are corrected by the change that r²SCAN shows between the two. The field's k-mesh was a little too coarse. So the response is corrected by two thirds of the change that r²SCAN shows from that mesh to a converged one, since HSE06's electronic permittivity changed by about that share in our tests. Uncorrected, its mean is 4.25.", "Electronic permittivity ε∞, with the ions held: 4.26 along a, 4.19 along b and 4.34 along c, with a mean of 4.27. Well below the gap and above the vibrations, the mean gives a refractive index of 2.065, and the birefringence is 0.035.", "Born charges in e, as means over directions: Nd +4.05, Ga +3.33, O1 −2.46 (principal values −2.66, −2.64 and −2.08), O2 −2.46 (principal values −2.74, −2.39 and −2.25).", "Static permittivity, with the ions free and the cell held: 20.0 along a, 19.0 along b and 20.1 along c, with a mean of 19.7. Of the 15.4 that the ions add to the mean, 1.75 comes from the vibration at 286 cm⁻¹ (kinetic energy 61% O and 35% Ga), 1.57 from that at 277 cm⁻¹ (64% Ga and 35% O) and 1.54 from that at 299 cm⁻¹ (59% Ga and 31% O). The lowest vibration that adds 0.1 or more is at 122 cm⁻¹ (77% Nd and 20% Ga), and adds 0.19. The polar vibrations' mean frequency, weighted by what each adds and taken over inverse squares, is 241 cm⁻¹.", "Optical vibrations at Γ, without the longitudinal shift, run from 96 to 712 cm⁻¹, and number 57. The lowest one's kinetic energy is 89% Nd, and the highest one's 100% O. With the field that a long polar wave brings, the polar vibrations reach 663 cm⁻¹ at most, so the highest frequency is still the 712 of one that isn't polar."]}, "run_times": {"this_calculation": ["Our DFT code, r²SCANh DFPT Γ-point phonons with their ground state (20 atoms, 3×3×3 k-mesh): 14 min on 16 vCPUs (AMD EPYC).", "Our DFT code, r²SCAN DFPT Γ-point phonons with their ground state, 2 runs (20 atoms): 84 s (3×3×3 k-mesh) and 1.7 min (36 k-points) on 16 vCPUs (AMD EPYC).", "Our DFT code, r²SCANh single point (20 atoms, 18 k-points): 20 s on 16 vCPUs (AMD EPYC).", "Our DFT code, r²SCANh DFPT permittivity and Born charges with their ground state (20 atoms, 18 k-points): 2.6 min on 16 vCPUs (AMD EPYC).", "Our DFT code, r²SCAN DFPT permittivity and Born charges with their ground state, 2 runs (20 atoms): 41 s (18 k-points) and 3.2 min (36 k-points, 144-point k-mesh for the field's response in a reduced basis) on 16 vCPUs (Intel Xeon).", "Together these used 6.3 vCPU-hours."]}}